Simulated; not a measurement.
{"formula": "VFe6Co", "space_group": "P4/mmm", "property": "electric field gradients and quadrupole couplings", "method": {"name": "r²SCAN", "program": "dft", "known_error": "In our tests on 74 crystals, none a known magnet or with a U, 83 quadrupole couplings lay typically 10% from the measured ones, but small ones can be far off, and in four salts with nearly degenerate d orbitals Fe's Mössbauer splittings were mostly 1.6 to 3 times too large."}, "notes": ["The gradients are for atoms at rest. Vzz is the tensor's principal value of largest size. A coupling is the size of eQVzz/h, for the isotope's tabulated quadrupole moment Q (Stone, IAEA, INDC(NDS)-0833, 2021). A site's number counts its element's sites in the structure's order.", "The gradients are those of the magnetic state, whose order, uneven filling of the orbitals or slight distortion can give a site a gradient or an asymmetry that the structure's symmetry forbids. Where it makes a site's atoms differ, the largest is given. An NQR line leaves out the hyperfine field of that order, which would split it.", "The remaining notes are on the crystal's structure and ground state.", "r²SCAN puts the magnetic metals Cr, Fe and Co too low in energy beside many of their compounds, so one that has been made can seem unstable, most of all where that element is among its competing phases.", "r²SCAN can give a metal moments that are too large, or that the real one lacks, and can choose the wrong order."], "caution": "Some of these results are doubtful; see the notes after them.", "structure": {"cell": {"a": 4.038, "c": 5.769}, "sites": [["V", "1a", 0, 0, 0], ["Fe", "1b", 0, 0, 0.5], ["Fe", "1c", 0.5, 0.5, 0], ["Fe", "4i", 0, 0.5, 0.2551], ["Co", "1d", 0.5, 0.5, 0.5]], "relaxed_in": "r²SCAN", "starting_structure": "a calculated one from the Open Quantum Materials Database"}, "values": {"sites": {"V": {"Vzz_1e21_V_per_m2": 0.26, "asymmetry": 0.0, "Vzz_axis": "along c", "isotope": "51V", "quadrupole_coupling_size_MHz": 0.324, "highest_NQR_line_MHz": 0.069}, "Fe1": {"Vzz_1e21_V_per_m2": 0.55, "asymmetry": 0.0}, "Fe2": {"Vzz_1e21_V_per_m2": -0.91, "asymmetry": 0.0}, "Fe3": {"Vzz_1e21_V_per_m2": 0.88, "asymmetry": 0.81}, "Co": {"Vzz_1e21_V_per_m2": -0.42, "asymmetry": 0.0, "isotope": "59Co", "quadrupole_coupling_size_MHz": 4.31, "highest_NQR_line_MHz": 0.924}}}, "ground_state": {"method": "r²SCAN", "program": "dft", "energy_above_hull_meV_per_atom": 14, "magnetic_order": "ferrimagnetic"}, "notes_on_the_results": {"notes": ["By Löwdin's projections, V's d orbitals hold 3.92 electrons, and dxy + dx²−y² − (dxz + dyz)/2 − dz² is 0.00, with z along the axis of Vzz. These counts move charge from anions to cations, so they compare only between sites with like neighbours, and to about 0.03 electron. A positive imbalance makes Vzz more positive, but uneven p orbitals, which aren't counted, often outweigh it.", "At Fe1, Fe2, Fe3 and Co, a coarser mesh of k-points may change the gradient by up to a quarter, or by 0.04 × 10²¹ V/m² where it is small.", "Where the asymmetry is near 1, Vzz's sign and axis say little."]}, "run_times": {"this_property": ["r²SCAN single point with electric field gradients, 2 runs (8 atoms, spin-polarised): 33 s (1,936 k-points) and 59 s (4,000 k-points) on 16 vCPUs (AMD EPYC).", "r²SCAN single point (8 atoms, 864 k-points, spin-polarised): 72 s on 4 vCPUs (AMD EPYC).", "Together these used 29 vCPU-minutes."]}}